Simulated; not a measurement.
{"formula": "Sc4IrAl", "space_group": "F-43m", "property": "plasma frequency and Fermi velocity", "method": {"name": "r²SCAN", "program": "The DFT code and BoltzTraP2 26.3.1", "known_error": "In our tests on 28 metals, its plasma frequencies missed the measured ones by 13% in the median and were mostly too high, most of all in the magnets Fe and FeSn, at 1.7 and 2.6 times the measured."}, "notes": ["BoltzTraP2 interpolated the bands from 120 irreducible k-points. The sums over the Fermi surface are at 300 K, without spin–orbit coupling. The plasma frequency is Drude's, unscreened. All electrons are taken to have one mean free path λ, which isn't calculated. Correlations that make electrons heavier are left out.", "These are the figures of the magnetic order that is given, and can change much with that order."], "caution": "The crystal's structure or ground state is in some doubt; see the notes after the results.", "values": {"plasma_frequency_eV": 1.11, "rms_fermi_velocity_1e5_m_per_s": 1.31, "resistivity_times_mean_free_path_1e-16_ohm_m2": 61.1, "spin_polarisation_of_current_percent": 6}, "structure": {"cell": {"a": 12.629}, "sites": [["Sc", "16e", 0.1035, 0.1035, 0.1035], ["Sc", "24f", 0.3098, 0, 0], ["Sc", "24g", 0.5538, 0.25, 0.25], ["Ir", "16e", 0.8911, 0.8911, 0.8911], ["Al", "16e", 0.3302, 0.3302, 0.3302]], "relaxed_in": "r²SCAN", "starting_structure": "a calculated one from the Alexandria database"}, "ground_state": {"method": "r²SCAN", "program": "dft", "energy_above_hull_meV_per_atom": 18, "magnetic_order": "ferromagnetic", "kind_of_order_is_decided_in_this_method": false}, "notes_on_the_results": {"notes": ["The mean plasma frequency is 0.81 eV for the majority spin and 0.76 eV for the minority spin, which add in squares. In these sums the two spins have 0.44 and 0.14 states per eV and atom, with root-mean-square velocities of 1.09 and 1.85 × 10⁵ m/s. With one relaxation time, the current's spin polarisation is 6%, in favour of the majority spin.", "The remaining notes are on the crystal's structure and ground state.", "The magnetic order is undecided, since the lowest states are too close to rank with confidence. DFT often gives a metal weak moments that the real one lacks, so this one's may not be real.", "The moments vanish in a run with spin–orbit coupling, so the magnetic order that is given may exist only without it."]}, "run_times": {"this_property": ["r²SCAN single point with band energies, 7 runs (24 atoms, 6×6×6 k-mesh, spin-polarised): from 38 s (bands at 22 k-points) to 6.2 min (bands at 320 k-points) on 16 vCPUs, summing to 18 min.", "BoltzTraP2, band interpolation and Boltzmann transport, 4 runs (24 atoms, 28 bands): from 6 s (16 irreducible k-points) to 7 s (120 irreducible k-points) on 4 vCPUs (AMD EPYC), summing to 25 s.", "Together these used 4.8 vCPU-hours."]}}